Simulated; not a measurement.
{"material": "amorphous Si₀.₇Ga₀.₃O₁.₁₃N₀.₄₈ on GaN", "family": "amorphous insulators on GaN and silicon carbide", "design": {"channel": "GaN", "host": "Si", "guest": "Ga", "share": 0.3, "nitrogen": 0.3}, "what": "one periodic stack of amorphous Si₀.₇Ga₀.₃O₁.₁₃N₀.₄₈ and GaN(0001), with two interfaces", "formula": "Ga135H18N147O61Si35", "method": "Quenched from the melt with the learned potential PET-MAD, and partly relaxed in r²SCAN with the channel's inner planes held. The barriers use this stack's line-up, HSE06 edges for the channel, and dielectric-dependent PBE0 edges for the vibrating glass. The channel is two mirrored halves, whose backs are capped with hydrogen and face each other across a gap.", "check_against_measurements": {"summary": "Barriers for holes were compared with 18 photoemission values from three groups, mostly of simple oxides on GaN. A change of insulator within one group's values was 0.63 eV off, against 1.03 eV for predicting no change, but among the metal oxides alone it was hardly better than predicting no change. Barriers for electrons failed the same check (1.6 eV off, no better than no change), and oxynitrides, the interface's own dipole and the other properties are unchecked.", "properties": {"barrier for holes": {"bar": "missed, with an error in a change of 0.63 eV, where 0.5 was allowed and predicting no change gives 1.03", "least_change_taken_as_resolved": "0.65 eV"}}, "failed": {"barrier for electrons": "an error in a change of 1.63 eV, against a bar of 0.50 and 1.60 for predicting no change"}}, "known_limit": "Against 12 measured cases on GaN and SiC, ten of this method's conduction edges were within about 0.8 eV, as often high as low. MgO's was about 3 eV too low, and that of an oxide of Al and Ti 1.5 eV too high. So a change in the barrier for electrons between insulators was no better than predicting none.", "caveats": ["By our own rule, a cell is partly crystallised if its cations' strongest Bragg peak is over half a perfect crystal's. Glassy ones have 0.15 to 0.4 of it, and some lie between.", "The hybrid's gaps of these glasses can miss those of real films by about 2 eV either way. Silica's is 9.9 eV against a measured 8.9 (Afanas'ev and Stesmans, 2000), and MgO's barriers on GaN are 2.3 eV for holes and 0.1 for electrons, against a measured 1.2 and 2.8 (Supardan and colleagues, 2019)."], "against_photoemission": "This very pair wasn't compared. In the check's SiO₂ on GaN, the barrier for holes is within 0.1 eV of the median of 2 series of measurements (whose values span 1.2 eV). Nitrogen moves the valence edge, and this design may miss by another amount.", "quench_ps": 13.8, "partly_crystallised": false, "strongest_bragg_peak_of_the_cations": 0.188, "barriers_ev": {"electrons": 2.095, "holes": 0.74}, "r2scan_gap_at_one_k_point_ev": 1.698, "largest_force_left_ev_angstrom": 0.088, "structure_from_learned_potential": {"lattice_angstrom": [[9.567, 5.524, 0.0], [-9.567, 5.524, 0.0], [0.0, 0.0, 48.397]], "sites_fractional": [["Ga", 0.0002, 0.5063, 0.5796], ["Ga", 0.1739, 0.8415, 0.5791], ["Ga", 0.0051, 0.0083, 0.5768], ["Ga", 0.1648, 0.3424, 0.5785], ["Ga", 0.338, 0.6756, 0.577], ["Ga", 0.3376, 0.1729, 0.5789], ["Ga", 0.4937, 0.5049, 0.5797], ["Ga", 0.6756, 0.8384, 0.5823], ["Ga", 0.5056, 0.0038, 0.581], ["Ga", 0.6699, 0.3508, 0.5822], ["Ga", 0.8374, 0.6733, 0.5766], ["Ga", 0.8379, 0.1741, 0.5792], ["N", 0.1673, 0.6727, 0.5664], ["N", 0.3419, 0.0077, 0.566], ["N", 0.1702, 0.1772, 0.5668], ["N", 0.3307, 0.5035, 0.5649], ["N", 0.5109, 0.8404, 0.5665], ["N", 0.5011, 0.3401, 0.567], ["N", 0.6661, 0.6682, 0.5669], ["N", 0.8364, 0.0057, 0.5662], ["N", 0.67, 0.1789, 0.569], ["N", 0.8353, 0.5067, 0.5655], ["N", 0.0051, 0.8404, 0.5653], ["N", 0.0022, 0.3418, 0.5653], ["Ga", 0.1661, 0.667, 0.526], ["Ga", 0.3351, 0.0008, 0.526], ["Ga", 0.1676, 0.1685, 0.5258], ["Ga", 0.3331, 0.4999, 0.5253], ["Ga", 0.5026, 0.835, 0.5263], ["Ga", 0.501, 0.3345, 0.5264], ["Ga", 0.6659, 0.667, 0.5262], ["Ga", 0.8326, 0.0002, 0.526], ["Ga", 0.6667, 0.1687, 0.5273], ["Ga", 0.8332, 0.4998, 0.5257], ["Ga", 0.0011, 0.8339, 0.5252], ["Ga", 0.0003, 0.3344, 0.5255], ["N", 0.0, 0.5, 0.5128], ["N", 0.1667, 0.8333, 0.5128], ["N", 0.0, 0.0, 0.5128], ["N", 0.1667, 0.3333, 0.5128], ["N", 0.3333, 0.6667, 0.5128], ["N", 0.3333, 0.1667, 0.5128], ["N", 0.5, 0.5, 0.5128], ["N", 0.6667, 0.8333, 0.5128], ["N", 0.5, 0.0, 0.5128], ["N", 0.6667, 0.3333, 0.5128], ["N", 0.8333, 0.6667, 0.5128], ["N", 0.8333, 0.1667, 0.5128], ["Ga", 0.0, 0.5, 0.4724], ["Ga", 0.1667, 0.8333, 0.4724], ["Ga", 0.0, 0.0, 0.4724], ["Ga", 0.1667, 0.3333, 0.4724], ["Ga", 0.3333, 0.6667, 0.4724], ["Ga", 0.3333, 0.1667, 0.4724], ["Ga", 0.5, 0.5, 0.4724], ["Ga", 0.6667, 0.8333, 0.4724], ["Ga", 0.5, 0.0, 0.4724], ["Ga", 0.6667, 0.3333, 0.4724], ["Ga", 0.8333, 0.6667, 0.4724], ["Ga", 0.8333, 0.1667, 0.4724], ["N", 0.1667, 0.6667, 0.4592], ["N", 0.3333, 1.0, 0.4592], ["N", 0.1667, 0.1667, 0.4592], ["N", 0.3333, 0.5, 0.4592], ["N", 0.5, 0.8333, 0.4592], ["N", 0.5, 0.3333, 0.4592], ["N", 0.6667, 0.6667, 0.4592], ["N", 0.8333, 1.0, 0.4592], ["N", 0.6667, 0.1667, 0.4592], ["N", 0.8333, 0.5, 0.4592], ["N", 0.0, 0.8333, 0.4592], ["N", 1.0, 0.3333, 0.4592], ["Ga", 0.1667, 0.6667, 0.4187], ["Ga", 0.3333, 1.0, 0.4187], ["Ga", 0.1667, 0.1667, 0.4187], ["Ga", 0.3333, 0.5, 0.4187], ["Ga", 0.5, 0.8333, 0.4187], ["Ga", 0.5, 0.3333, 0.4187], ["Ga", 0.6667, 0.6667, 0.4187], ["Ga", 0.8333, 1.0, 0.4187], ["Ga", 0.6667, 0.1667, 0.4187], ["Ga", 0.8333, 0.5, 0.4187], ["Ga", 0.0, 0.8333, 0.4187], ["Ga", 1.0, 0.3333, 0.4187], ["N", 0.0, 0.5, 0.4055], ["N", 0.1667, 0.8333, 0.4055], ["N", 0.0, 0.0, 0.4055], ["N", 0.1667, 0.3333, 0.4055], ["N", 0.3333, 0.6667, 0.4055], ["N", 0.3333, 0.1667, 0.4055], ["N", 0.5, 0.5, 0.4055], ["N", 0.6667, 0.8333, 0.4055], ["N", 0.5, 0.0, 0.4055], ["N", 0.6667, 0.3333, 0.4055], ["N", 0.8333, 0.6667, 0.4055], ["N", 0.8333, 0.1667, 0.4055], ["Ga", 0.0, 0.5, 0.3651], ["Ga", 0.1667, 0.8333, 0.3651], ["Ga", 0.0, 0.0, 0.3651], ["Ga", 0.1667, 0.3333, 0.3651], ["Ga", 0.3333, 0.6667, 0.3651], ["Ga", 0.3333, 0.1667, 0.3651], ["Ga", 0.5, 0.5, 0.3651], ["Ga", 0.6667, 0.8333, 0.3651], ["Ga", 0.5, 0.0, 0.3651], ["Ga", 0.6667, 0.3333, 0.3651], ["Ga", 0.8333, 0.6667, 0.3651], ["Ga", 0.8333, 0.1667, 0.3651], ["N", 0.1667, 0.6667, 0.3519], ["N", 0.3333, 1.0, 0.3519], ["N", 0.1667, 0.1667, 0.3519], ["N", 0.3333, 0.5, 0.3519], ["N", 0.5, 0.8333, 0.3519], ["N", 0.5, 0.3333, 0.3519], ["N", 0.6667, 0.6667, 0.3519], ["N", 0.8333, 1.0, 0.3519], ["N", 0.6667, 0.1667, 0.3519], ["N", 0.8333, 0.5, 0.3519], ["N", 0.0, 0.8333, 0.3519], ["N", 1.0, 0.3333, 0.3519], ["H", 0.3333, 1.0, 0.3308], ["H", 0.1667, 0.1667, 0.3308], ["H", 0.3333, 0.5, 0.3308], ["H", 0.5, 0.8333, 0.3308], ["H", 0.6667, 0.6667, 0.3308], ["H", 0.6667, 0.1667, 0.3308], ["H", 0.8333, 0.5, 0.3308], ["H", 0.0, 0.8333, 0.3308], ["H", 1.0, 0.3333, 0.3308], ["Ga", 0.9883, 0.4906, 0.9989], ["Ga", 0.163, 0.8272, 0.9972], ["Ga", 0.9987, 0.996, 0.0009], ["Ga", 0.1605, 0.3309, 0.9993], ["Ga", 0.3336, 0.6604, 0.0003], ["Ga", 0.3292, 0.1559, 0.9982], ["Ga", 0.495, 0.4919, 0.0009], ["Ga", 0.6661, 0.8315, 0.9997], ["Ga", 0.4961, 0.9909, 0.0005], ["Ga", 0.6716, 0.3313, 0.0039], ["Ga", 0.8333, 0.6672, 0.0016], ["Ga", 0.8339, 0.1616, 0.9999], ["N", 0.1621, 0.6583, 0.011], ["N", 0.3288, 0.9931, 0.0135], ["N", 0.168, 0.1658, 0.012], ["N", 0.332, 0.494, 0.0139], ["N", 0.4977, 0.826, 0.0142], ["N", 0.4989, 0.3262, 0.012], ["N", 0.6615, 0.6605, 0.0123], ["N", 0.8322, 0.9968, 0.0145], ["N", 0.666, 0.1615, 0.0124], ["N", 0.8296, 0.5, 0.0153], ["N", 0.0011, 0.8307, 0.0136], ["N", 0.9947, 0.3287, 0.0139], ["Ga", 0.1661, 0.6661, 0.0525], ["Ga", 0.3321, 0.9988, 0.0533], ["Ga", 0.1671, 0.1669, 0.0529], ["Ga", 0.3327, 0.4993, 0.0539], ["Ga", 0.4999, 0.8322, 0.0539], ["Ga", 0.4989, 0.332, 0.0537], ["Ga", 0.666, 0.6664, 0.0534], ["Ga", 0.8333, 0.9998, 0.054], ["Ga", 0.6669, 0.1649, 0.0538], ["Ga", 0.834, 0.5007, 0.0548], ["Ga", 0.0013, 0.8336, 0.0537], ["Ga", 0.9995, 0.3328, 0.0536], ["N", 0.0, 0.5, 0.0669], ["N", 0.1667, 0.8333, 0.0669], ["N", 0.0, 0.0, 0.0669], ["N", 0.1667, 0.3333, 0.0669], ["N", 0.3333, 0.6667, 0.0669], ["N", 0.3333, 0.1667, 0.0669], ["N", 0.5, 0.5, 0.0669], ["N", 0.6667, 0.8333, 0.0669], ["N", 0.5, 0.0, 0.0669], ["N", 0.6667, 0.3333, 0.0669], ["N", 0.8333, 0.6667, 0.0669], ["N", 0.8333, 0.1667, 0.0669], ["Ga", 0.0, 0.5, 0.1073], ["Ga", 0.1667, 0.8333, 0.1073], ["Ga", 0.0, 0.0, 0.1073], ["Ga", 0.1667, 0.3333, 0.1073], ["Ga", 0.3333, 0.6667, 0.1073], ["Ga", 0.3333, 0.1667, 0.1073], ["Ga", 0.5, 0.5, 0.1073], ["Ga", 0.6667, 0.8333, 0.1073], ["Ga", 0.5, 0.0, 0.1073], ["Ga", 0.6667, 0.3333, 0.1073], ["Ga", 0.8333, 0.6667, 0.1073], ["Ga", 0.8333, 0.1667, 0.1073], ["N", 0.1667, 0.6667, 0.1206], ["N", 0.3333, 1.0, 0.1206], ["N", 0.1667, 0.1667, 0.1206], ["N", 0.3333, 0.5, 0.1206], ["N", 0.5, 0.8333, 0.1206], ["N", 0.5, 0.3333, 0.1206], ["N", 0.6667, 0.6667, 0.1206], ["N", 0.8333, 1.0, 0.1206], ["N", 0.6667, 0.1667, 0.1206], ["N", 0.8333, 0.5, 0.1206], ["N", 0.0, 0.8333, 0.1206], ["N", 1.0, 0.3333, 0.1206], ["Ga", 0.1667, 0.6667, 0.161], ["Ga", 0.3333, 1.0, 0.161], ["Ga", 0.1667, 0.1667, 0.161], ["Ga", 0.3333, 0.5, 0.161], ["Ga", 0.5, 0.8333, 0.161], ["Ga", 0.5, 0.3333, 0.161], ["Ga", 0.6667, 0.6667, 0.161], ["Ga", 0.8333, 1.0, 0.161], ["Ga", 0.6667, 0.1667, 0.161], ["Ga", 0.8333, 0.5, 0.161], ["Ga", 0.0, 0.8333, 0.161], ["Ga", 1.0, 0.3333, 0.161], ["N", 0.0, 0.5, 0.1742], ["N", 0.1667, 0.8333, 0.1742], ["N", 0.0, 0.0, 0.1742], ["N", 0.1667, 0.3333, 0.1742], ["N", 0.3333, 0.6667, 0.1742], ["N", 0.3333, 0.1667, 0.1742], ["N", 0.5, 0.5, 0.1742], ["N", 0.6667, 0.8333, 0.1742], ["N", 0.5, 0.0, 0.1742], ["N", 0.6667, 0.3333, 0.1742], ["N", 0.8333, 0.6667, 0.1742], ["N", 0.8333, 0.1667, 0.1742], ["Ga", 0.0, 0.5, 0.2147], ["Ga", 0.1667, 0.8333, 0.2147], ["Ga", 0.0, 0.0, 0.2147], ["Ga", 0.1667, 0.3333, 0.2147], ["Ga", 0.3333, 0.6667, 0.2147], ["Ga", 0.3333, 0.1667, 0.2147], ["Ga", 0.5, 0.5, 0.2147], ["Ga", 0.6667, 0.8333, 0.2147], ["Ga", 0.5, 0.0, 0.2147], ["Ga", 0.6667, 0.3333, 0.2147], ["Ga", 0.8333, 0.6667, 0.2147], ["Ga", 0.8333, 0.1667, 0.2147], ["N", 0.1667, 0.6667, 0.2279], ["N", 0.3333, 1.0, 0.2279], ["N", 0.1667, 0.1667, 0.2279], ["N", 0.3333, 0.5, 0.2279], ["N", 0.5, 0.8333, 0.2279], ["N", 0.5, 0.3333, 0.2279], ["N", 0.6667, 0.6667, 0.2279], ["N", 0.8333, 1.0, 0.2279], ["N", 0.6667, 0.1667, 0.2279], ["N", 0.8333, 0.5, 0.2279], ["N", 0.0, 0.8333, 0.2279], ["N", 1.0, 0.3333, 0.2279], ["H", 0.3333, 1.0, 0.249], ["H", 0.1667, 0.1667, 0.249], ["H", 0.3333, 0.5, 0.249], ["H", 0.5, 0.8333, 0.249], ["H", 0.6667, 0.6667, 0.249], ["H", 0.6667, 0.1667, 0.249], ["H", 0.8333, 0.5, 0.249], ["H", 0.0, 0.8333, 0.249], ["H", 1.0, 0.3333, 0.249], ["O", 0.1558, 0.6184, 0.6945], ["O", 0.958, 0.4451, 0.7229], ["O", 0.6482, 0.2169, 0.8421], ["N", 0.7479, 0.837, 0.6179], ["N", 0.9501, 0.2103, 0.7413], ["O", 0.4036, 0.9106, 0.8635], ["Si", 0.6168, 0.2548, 0.7276], ["Ga", 0.9038, 0.4422, 0.6862], ["O", 0.2353, 0.2503, 0.7471], ["Si", 0.0581, 0.9684, 0.6852], ["O", 0.7005, 0.988, 0.7819], ["N", 0.3606, 0.1462, 0.9582], ["N", 0.5907, 0.7145, 0.6796], ["N", 0.6278, 0.9695, 0.6697], ["O", 0.384, 0.6463, 0.9619], ["Si", 0.8584, 0.0585, 0.8488], ["O", 0.8936, 0.6975, 0.6172], ["O", 0.2061, 0.9978, 0.7459], ["O", 0.9188, 0.0756, 0.817], ["O", 0.7155, 0.1989, 0.7435], ["Si", 0.4713, 0.3131, 0.9436], ["N", 0.9786, 0.5832, 0.8641], ["Si", 0.9863, 0.0138, 0.9008], ["Ga", 0.1624, 0.5869, 0.7319], ["O", 0.1528, 0.3876, 0.6209], ["O", 0.1397, 0.7006, 0.7564], ["Si", 0.838, 0.9907, 0.9514], ["O", 0.6519, 0.3863, 0.7473], ["N", 0.1593, 0.3769, 0.9621], ["O", 0.4117, 0.767, 0.705], ["O", 0.3058, 0.5586, 0.6624], ["N", 0.6942, 0.2837, 0.6949], ["O", 0.1169, 0.1757, 0.9099], ["O", 0.4744, 0.8282, 0.9101], ["O", 0.892, 0.1912, 0.6153], ["O", 0.3611, 0.9904, 0.9147], ["Si", 0.2776, 0.142, 0.7277], ["O", 0.7595, 0.5554, 0.7875], ["N", 0.1773, 0.8469, 0.958], ["Si", 0.3434, 0.9772, 0.9499], ["Ga", 0.9866, 0.3444, 0.9458], ["N", 0.924, 0.3076, 0.6648], ["Ga", 0.749, 0.1659, 0.6759], ["N", 0.6827, 0.8588, 0.9615], ["O", 0.8495, 0.9875, 0.9178], ["O", 0.0629, 0.6263, 0.808], ["Si", 0.6076, 0.4218, 0.7767], ["O", 0.2119, 0.3667, 0.8698], ["Ga", 0.0835, 0.5234, 0.8834], ["O", 0.4301, 0.4984, 0.7156], ["O", 0.9522, 0.7639, 0.7646], ["Si", 0.8966, 0.8453, 0.6291], ["O", 0.3416, 0.6603, 0.6139], ["Si", 0.5769, 0.8387, 0.6982], ["N", 0.6777, 0.4322, 0.6199], ["Si", 0.4629, 0.9494, 0.8944], ["N", 0.1365, 0.123, 0.705], ["Si", 0.315, 0.5244, 0.6302], ["N", 0.0778, 0.9344, 0.9088], ["Si", 0.8873, 0.3224, 0.747], ["O", 0.6425, 0.391, 0.9484], ["Si", 0.5759, 0.4997, 0.8553], ["N", 0.8969, 0.5937, 0.9176], ["Si", 0.031, 0.6908, 0.836], ["O", 0.9084, 0.4165, 0.7733], ["O", 0.4937, 0.3332, 0.8482], ["O", 0.0396, 0.9823, 0.6161], ["O", 0.9702, 0.981, 0.9635], ["O", 0.8613, 0.1496, 0.9606], ["Ga", 0.704, 0.8526, 0.6541], ["O", 0.3471, 0.8194, 0.6579], ["Si", 0.1543, 0.3335, 0.9018], ["Ga", 0.0231, 0.7825, 0.9335], ["O", 0.7691, 0.3559, 0.8879], ["O", 0.7116, 0.5488, 0.8746], ["O", 0.4351, 0.4318, 0.96], ["Si", 0.8368, 0.5255, 0.8857], ["Si", 0.5451, 0.4407, 0.6359], ["O", 0.3891, 0.0708, 0.8257], ["Si", 0.3033, 0.6889, 0.6788], ["N", 0.8981, 0.4296, 0.9639], ["O", 0.5302, 0.9778, 0.6176], ["Si", 0.5199, 0.2272, 0.8285], ["N", 0.0133, 0.8387, 0.7089], ["Ga", 0.8642, 0.6975, 0.6895], ["O", 0.3162, 0.161, 0.617], ["Ga", 0.7866, 0.034, 0.7494], ["Si", 0.5585, 0.5558, 0.6944], ["Si", 0.3177, 0.486, 0.9488], ["O", 0.2036, 0.8791, 0.6163], ["O", 0.4931, 0.4675, 0.7741], ["O", 0.1668, 0.8412, 0.8413], ["Si", 0.3373, 0.5263, 0.8802], ["O", 0.8453, 0.185, 0.8623], ["Si", 0.2015, 0.0116, 0.629], ["Ga", 0.2432, 0.6781, 0.7859], ["N", 0.5218, 0.4202, 0.6696], ["Ga", 0.5186, 0.8359, 0.9466], ["O", 0.6842, 0.9188, 0.7223], ["O", 0.9723, 0.9982, 0.7487], ["O", 0.9482, 0.016, 0.8687], ["Ga", 0.9609, 0.606, 0.7744], ["N", 0.0242, 0.3688, 0.9071], ["O", 0.6259, 0.5833, 0.8266], ["O", 0.1811, 0.0055, 0.662], ["Si", 0.8539, 0.5371, 0.6324], ["O", 0.7028, 0.9286, 0.8387], ["N", 0.9533, 0.4723, 0.6179], ["Si", 0.9765, 0.3394, 0.6312], ["O", 0.7054, 0.5946, 0.7089], ["N", 0.4741, 0.9622, 0.9627], ["N", 0.9012, 0.8736, 0.6642], ["Ga", 0.5133, 0.2498, 0.6803], ["Ga", 0.2525, 0.0995, 0.9163], ["O", 0.4759, 0.1021, 0.6575], ["O", 0.4125, 0.2755, 0.9122], ["O", 0.6128, 0.0914, 0.8919], ["Si", 0.7644, 0.9438, 0.8069], ["Si", 0.7185, 0.2124, 0.8712], ["O", 0.561, 0.2927, 0.7977], ["Si", 0.3314, 0.9072, 0.8341], ["O", 0.8502, 0.6537, 0.964], ["N", 0.8838, 0.5738, 0.666], ["N", 0.2612, 0.5538, 0.76], ["Si", 0.8182, 0.5084, 0.9478], ["O", 0.485, 0.5622, 0.8684], ["O", 0.9042, 0.7192, 0.8281], ["N", 0.4421, 0.484, 0.6187], ["O", 0.3528, 0.8181, 0.8098], ["Si", 0.0353, 0.8856, 0.7431], ["Si", 0.4846, 0.966, 0.6493], ["O", 0.267, 0.6203, 0.873], ["N", 0.3114, 0.4732, 0.9144], ["Si", 0.0673, 0.1586, 0.735], ["Ga", 0.3682, 0.4738, 0.7513], ["O", 0.7647, 0.8046, 0.7967], ["Si", 0.7678, 0.6737, 0.8098], ["N", 0.4421, 0.1887, 0.7176]]}, "structure_after_r2scan": {"lattice_angstrom": [[9.567, 5.524, 0.0], [-9.567, 5.524, 0.0], [0.0, 0.0, 48.397]], "sites_fractional": [["Ga", 0.9979, 0.5034, 0.58], ["Ga", 0.172, 0.839, 0.5793], ["Ga", 0.0031, 0.0058, 0.5773], ["Ga", 0.1631, 0.3405, 0.5791], ["Ga", 0.3364, 0.6736, 0.5774], ["Ga", 0.3353, 0.1702, 0.5793], ["Ga", 0.4919, 0.5029, 0.5801], ["Ga", 0.6741, 0.8364, 0.5825], ["Ga", 0.5041, 0.0016, 0.5814], ["Ga", 0.6674, 0.3484, 0.5825], ["Ga", 0.8353, 0.6707, 0.5771], ["Ga", 0.8363, 0.1719, 0.5795], ["N", 0.1657, 0.6705, 0.5666], ["N", 0.3402, 0.0054, 0.5662], ["N", 0.1681, 0.1748, 0.567], ["N", 0.3291, 0.5015, 0.5651], ["N", 0.5092, 0.8384, 0.5667], ["N", 0.4987, 0.338, 0.5671], ["N", 0.6646, 0.666, 0.567], ["N", 0.8353, 0.0041, 0.5663], ["N", 0.6684, 0.1768, 0.5691], ["N", 0.8335, 0.5048, 0.5657], ["N", 0.0031, 0.8383, 0.5655], ["N", 0.0007, 0.3398, 0.5654], ["Ga", 0.1658, 0.6668, 0.5262], ["Ga", 0.3351, 0.0007, 0.5262], ["Ga", 0.1673, 0.1685, 0.526], ["Ga", 0.3328, 0.4997, 0.5255], ["Ga", 0.5024, 0.8348, 0.5265], ["Ga", 0.5006, 0.3343, 0.5266], ["Ga", 0.6657, 0.6667, 0.5264], ["Ga", 0.8326, 0.0, 0.5262], ["Ga", 0.6665, 0.1685, 0.5275], ["Ga", 0.833, 0.4997, 0.5259], ["Ga", 0.0008, 0.8337, 0.5255], ["Ga", 0.0003, 0.3344, 0.5257], ["N", 0.0, 0.5, 0.5128], ["N", 0.1667, 0.8333, 0.5128], ["N", 0.0, 0.0, 0.5128], ["N", 0.1667, 0.3333, 0.5128], ["N", 0.3333, 0.6667, 0.5128], ["N", 0.3333, 0.1667, 0.5128], ["N", 0.5, 0.5, 0.5128], ["N", 0.6667, 0.8333, 0.5128], ["N", 0.5, 0.0, 0.5128], ["N", 0.6667, 0.3333, 0.5128], ["N", 0.8333, 0.6667, 0.5128], ["N", 0.8333, 0.1667, 0.5128], ["Ga", 0.0, 0.5, 0.4724], ["Ga", 0.1667, 0.8333, 0.4724], ["Ga", 0.0, 0.0, 0.4724], ["Ga", 0.1667, 0.3333, 0.4724], ["Ga", 0.3333, 0.6667, 0.4724], ["Ga", 0.3333, 0.1667, 0.4724], ["Ga", 0.5, 0.5, 0.4724], ["Ga", 0.6667, 0.8333, 0.4724], ["Ga", 0.5, 0.0, 0.4724], ["Ga", 0.6667, 0.3333, 0.4724], ["Ga", 0.8333, 0.6667, 0.4724], ["Ga", 0.8333, 0.1667, 0.4724], ["N", 0.1667, 0.6667, 0.4592], ["N", 0.3333, 1.0, 0.4592], ["N", 0.1667, 0.1667, 0.4592], ["N", 0.3333, 0.5, 0.4592], ["N", 0.5, 0.8333, 0.4592], ["N", 0.5, 0.3333, 0.4592], ["N", 0.6667, 0.6667, 0.4592], ["N", 0.8333, 1.0, 0.4592], ["N", 0.6667, 0.1667, 0.4592], ["N", 0.8333, 0.5, 0.4592], ["N", 0.0, 0.8333, 0.4592], ["N", 1.0, 0.3333, 0.4592], ["Ga", 0.1667, 0.6667, 0.4187], ["Ga", 0.3333, 1.0, 0.4187], ["Ga", 0.1667, 0.1667, 0.4187], ["Ga", 0.3333, 0.5, 0.4187], ["Ga", 0.5, 0.8333, 0.4187], ["Ga", 0.5, 0.3333, 0.4187], ["Ga", 0.6667, 0.6667, 0.4187], ["Ga", 0.8333, 1.0, 0.4187], ["Ga", 0.6667, 0.1667, 0.4187], ["Ga", 0.8333, 0.5, 0.4187], ["Ga", 0.0, 0.8333, 0.4187], ["Ga", 1.0, 0.3333, 0.4187], ["N", 0.0, 0.5, 0.4055], ["N", 0.1667, 0.8333, 0.4055], ["N", 0.0, 0.0, 0.4055], ["N", 0.1667, 0.3333, 0.4055], ["N", 0.3333, 0.6667, 0.4055], ["N", 0.3333, 0.1667, 0.4055], ["N", 0.5, 0.5, 0.4055], ["N", 0.6667, 0.8333, 0.4055], ["N", 0.5, 0.0, 0.4055], ["N", 0.6667, 0.3333, 0.4055], ["N", 0.8333, 0.6667, 0.4055], ["N", 0.8333, 0.1667, 0.4055], ["Ga", 0.0, 0.5, 0.3651], ["Ga", 0.1667, 0.8333, 0.3651], ["Ga", 0.0, 0.0, 0.3651], ["Ga", 0.1667, 0.3333, 0.3651], ["Ga", 0.3333, 0.6667, 0.3651], ["Ga", 0.3333, 0.1667, 0.3651], ["Ga", 0.5, 0.5, 0.3651], ["Ga", 0.6667, 0.8333, 0.3651], ["Ga", 0.5, 0.0, 0.3651], ["Ga", 0.6667, 0.3333, 0.3651], ["Ga", 0.8333, 0.6667, 0.3651], ["Ga", 0.8333, 0.1667, 0.3651], ["N", 0.1667, 0.6667, 0.3519], ["N", 0.3333, 1.0, 0.3519], ["N", 0.1667, 0.1667, 0.3519], ["N", 0.3333, 0.5, 0.3519], ["N", 0.5, 0.8333, 0.3519], ["N", 0.5, 0.3333, 0.3519], ["N", 0.6667, 0.6667, 0.3519], ["N", 0.8333, 1.0, 0.3519], ["N", 0.6667, 0.1667, 0.3519], ["N", 0.8333, 0.5, 0.3519], ["N", 0.0, 0.8333, 0.3519], ["N", 1.0, 0.3333, 0.3519], ["H", 0.3333, 1.0, 0.3308], ["H", 0.1667, 0.1667, 0.3308], ["H", 0.3333, 0.5, 0.3308], ["H", 0.5, 0.8333, 0.3308], ["H", 0.6667, 0.6667, 0.3308], ["H", 0.6667, 0.1667, 0.3308], ["H", 0.8333, 0.5, 0.3308], ["H", 0.0, 0.8333, 0.3308], ["H", 1.0, 0.3333, 0.3308], ["Ga", 0.9897, 0.491, 0.999], ["Ga", 0.1634, 0.8274, 0.997], ["Ga", 0.9996, 0.9962, 0.001], ["Ga", 0.1616, 0.3314, 0.9991], ["Ga", 0.3354, 0.6608, 0.0001], ["Ga", 0.3308, 0.1559, 0.9982], ["Ga", 0.4957, 0.4919, 0.0009], ["Ga", 0.6676, 0.8325, 0.9995], ["Ga", 0.4964, 0.9905, 0.0003], ["Ga", 0.6731, 0.3324, 0.0027], ["Ga", 0.834, 0.6668, 0.0019], ["Ga", 0.8352, 0.1622, 0.9998], ["N", 0.164, 0.659, 0.0109], ["N", 0.3296, 0.9932, 0.0136], ["N", 0.1693, 0.166, 0.0119], ["N", 0.3331, 0.4942, 0.0139], ["N", 0.4991, 0.8263, 0.0142], ["N", 0.5005, 0.3266, 0.012], ["N", 0.6623, 0.6609, 0.0124], ["N", 0.8335, 0.9976, 0.0146], ["N", 0.6668, 0.1623, 0.0121], ["N", 0.8307, 0.4995, 0.0153], ["N", 0.0019, 0.8309, 0.0137], ["N", 0.996, 0.329, 0.0139], ["Ga", 0.1663, 0.6661, 0.0524], ["Ga", 0.3321, 0.9987, 0.0532], ["Ga", 0.1673, 0.167, 0.0528], ["Ga", 0.3328, 0.4994, 0.0538], ["Ga", 0.5, 0.8322, 0.0537], ["Ga", 0.4993, 0.3319, 0.0535], ["Ga", 0.666, 0.6665, 0.0533], ["Ga", 0.8334, 0.9999, 0.054], ["Ga", 0.667, 0.1653, 0.0535], ["Ga", 0.8338, 0.5005, 0.0547], ["Ga", 0.0015, 0.8337, 0.0536], ["Ga", 0.9996, 0.3329, 0.0535], ["N", 0.0, 0.5, 0.0669], ["N", 0.1667, 0.8333, 0.0669], ["N", 0.0, 0.0, 0.0669], ["N", 0.1667, 0.3333, 0.0669], ["N", 0.3333, 0.6667, 0.0669], ["N", 0.3333, 0.1667, 0.0669], ["N", 0.5, 0.5, 0.0669], ["N", 0.6667, 0.8333, 0.0669], ["N", 0.5, 0.0, 0.0669], ["N", 0.6667, 0.3333, 0.0669], ["N", 0.8333, 0.6667, 0.0669], ["N", 0.8333, 0.1667, 0.0669], ["Ga", 0.0, 0.5, 0.1073], ["Ga", 0.1667, 0.8333, 0.1073], ["Ga", 0.0, 0.0, 0.1073], ["Ga", 0.1667, 0.3333, 0.1073], ["Ga", 0.3333, 0.6667, 0.1073], ["Ga", 0.3333, 0.1667, 0.1073], ["Ga", 0.5, 0.5, 0.1073], ["Ga", 0.6667, 0.8333, 0.1073], ["Ga", 0.5, 0.0, 0.1073], ["Ga", 0.6667, 0.3333, 0.1073], ["Ga", 0.8333, 0.6667, 0.1073], ["Ga", 0.8333, 0.1667, 0.1073], ["N", 0.1667, 0.6667, 0.1206], ["N", 0.3333, 1.0, 0.1206], ["N", 0.1667, 0.1667, 0.1206], ["N", 0.3333, 0.5, 0.1206], ["N", 0.5, 0.8333, 0.1206], ["N", 0.5, 0.3333, 0.1206], ["N", 0.6667, 0.6667, 0.1206], ["N", 0.8333, 1.0, 0.1206], ["N", 0.6667, 0.1667, 0.1206], ["N", 0.8333, 0.5, 0.1206], ["N", 0.0, 0.8333, 0.1206], ["N", 1.0, 0.3333, 0.1206], ["Ga", 0.1667, 0.6667, 0.161], ["Ga", 0.3333, 1.0, 0.161], ["Ga", 0.1667, 0.1667, 0.161], ["Ga", 0.3333, 0.5, 0.161], ["Ga", 0.5, 0.8333, 0.161], ["Ga", 0.5, 0.3333, 0.161], ["Ga", 0.6667, 0.6667, 0.161], ["Ga", 0.8333, 1.0, 0.161], ["Ga", 0.6667, 0.1667, 0.161], ["Ga", 0.8333, 0.5, 0.161], ["Ga", 0.0, 0.8333, 0.161], ["Ga", 1.0, 0.3333, 0.161], ["N", 0.0, 0.5, 0.1742], ["N", 0.1667, 0.8333, 0.1742], ["N", 0.0, 0.0, 0.1742], ["N", 0.1667, 0.3333, 0.1742], ["N", 0.3333, 0.6667, 0.1742], ["N", 0.3333, 0.1667, 0.1742], ["N", 0.5, 0.5, 0.1742], ["N", 0.6667, 0.8333, 0.1742], ["N", 0.5, 0.0, 0.1742], ["N", 0.6667, 0.3333, 0.1742], ["N", 0.8333, 0.6667, 0.1742], ["N", 0.8333, 0.1667, 0.1742], ["Ga", 0.0, 0.5, 0.2147], ["Ga", 0.1667, 0.8333, 0.2147], ["Ga", 0.0, 0.0, 0.2147], ["Ga", 0.1667, 0.3333, 0.2147], ["Ga", 0.3333, 0.6667, 0.2147], ["Ga", 0.3333, 0.1667, 0.2147], ["Ga", 0.5, 0.5, 0.2147], ["Ga", 0.6667, 0.8333, 0.2147], ["Ga", 0.5, 0.0, 0.2147], ["Ga", 0.6667, 0.3333, 0.2147], ["Ga", 0.8333, 0.6667, 0.2147], ["Ga", 0.8333, 0.1667, 0.2147], ["N", 0.1667, 0.6667, 0.2279], ["N", 0.3333, 1.0, 0.2279], ["N", 0.1667, 0.1667, 0.2279], ["N", 0.3333, 0.5, 0.2279], ["N", 0.5, 0.8333, 0.2279], ["N", 0.5, 0.3333, 0.2279], ["N", 0.6667, 0.6667, 0.2279], ["N", 0.8333, 1.0, 0.2279], ["N", 0.6667, 0.1667, 0.2279], ["N", 0.8333, 0.5, 0.2279], ["N", 0.0, 0.8333, 0.2279], ["N", 1.0, 0.3333, 0.2279], ["H", 0.3333, 1.0, 0.249], ["H", 0.1667, 0.1667, 0.249], ["H", 0.3333, 0.5, 0.249], ["H", 0.5, 0.8333, 0.249], ["H", 0.6667, 0.6667, 0.249], ["H", 0.6667, 0.1667, 0.249], ["H", 0.8333, 0.5, 0.249], ["H", 0.0, 0.8333, 0.249], ["H", 1.0, 0.3333, 0.249], ["O", 0.1524, 0.6159, 0.6947], ["O", 0.956, 0.4417, 0.7232], ["O", 0.6444, 0.2211, 0.8435], ["N", 0.7455, 0.8345, 0.6182], ["N", 0.9481, 0.2064, 0.7414], ["O", 0.4093, 0.9142, 0.8632], ["Si", 0.6159, 0.2524, 0.7283], ["Ga", 0.9009, 0.4385, 0.6867], ["O", 0.2329, 0.2469, 0.7472], ["Si", 0.056, 0.9632, 0.6857], ["O", 0.701, 0.9883, 0.7822], ["N", 0.3629, 0.1456, 0.9584], ["N", 0.5853, 0.7101, 0.6797], ["N", 0.6242, 0.9658, 0.6699], ["O", 0.3879, 0.6464, 0.9621], ["Si", 0.8599, 0.0634, 0.8488], ["O", 0.8887, 0.6927, 0.6174], ["O", 0.2043, 0.9949, 0.7464], ["O", 0.9209, 0.0828, 0.8171], ["O", 0.714, 0.1959, 0.7441], ["Si", 0.4732, 0.3118, 0.944], ["N", 0.9762, 0.581, 0.8639], ["Si", 0.9908, 0.0192, 0.9004], ["Ga", 0.1597, 0.5826, 0.7321], ["O", 0.1504, 0.3855, 0.6209], ["O", 0.1386, 0.6978, 0.7565], ["Si", 0.8412, 0.9934, 0.9513], ["O", 0.6516, 0.3846, 0.7477], ["N", 0.1613, 0.3783, 0.962], ["O", 0.4084, 0.7641, 0.7054], ["O", 0.3016, 0.5557, 0.6626], ["N", 0.6928, 0.2808, 0.6956], ["O", 0.1237, 0.1802, 0.9093], ["O", 0.4776, 0.8284, 0.9097], ["O", 0.8899, 0.1884, 0.6155], ["O", 0.3605, 0.9877, 0.9146], ["Si", 0.2758, 0.1388, 0.7281], ["O", 0.76, 0.5544, 0.788], ["N", 0.1764, 0.8468, 0.958], ["Si", 0.343, 0.9754, 0.9497], ["Ga", 0.9882, 0.3452, 0.9453], ["N", 0.9207, 0.3036, 0.6651], ["Ga", 0.745, 0.1623, 0.6763], ["N", 0.6853, 0.8614, 0.9613], ["O", 0.8553, 0.9941, 0.9177], ["O", 0.0655, 0.6257, 0.8083], ["Si", 0.608, 0.4219, 0.777], ["O", 0.2156, 0.3749, 0.8696], ["Ga", 0.0823, 0.5218, 0.8827], ["O", 0.4257, 0.4929, 0.7157], ["O", 0.9531, 0.7613, 0.7655], ["Si", 0.893, 0.841, 0.6296], ["O", 0.3393, 0.6576, 0.6141], ["Si", 0.5732, 0.8347, 0.6984], ["N", 0.6739, 0.4277, 0.62], ["Si", 0.4651, 0.9497, 0.8942], ["N", 0.1338, 0.1178, 0.7053], ["Si", 0.3123, 0.5218, 0.6305], ["N", 0.0807, 0.9382, 0.9087], ["Si", 0.8864, 0.3192, 0.7474], ["O", 0.6438, 0.3897, 0.9503], ["Si", 0.5773, 0.5054, 0.855], ["N", 0.8962, 0.5954, 0.9178], ["Si", 0.0329, 0.6905, 0.836], ["O", 0.9085, 0.4129, 0.7739], ["O", 0.4903, 0.3388, 0.8479], ["O", 0.0366, 0.9785, 0.6164], ["O", 0.9718, 0.9823, 0.9637], ["O", 0.8646, 0.1513, 0.9609], ["Ga", 0.6994, 0.8479, 0.6544], ["O", 0.3445, 0.8176, 0.6583], ["Si", 0.1585, 0.3376, 0.9015], ["Ga", 0.0256, 0.7836, 0.9325], ["O", 0.7696, 0.357, 0.8892], ["O", 0.7104, 0.5487, 0.8749], ["O", 0.4359, 0.4305, 0.9601], ["Si", 0.8361, 0.5259, 0.8858], ["Si", 0.5411, 0.4357, 0.6362], ["O", 0.3866, 0.0733, 0.8265], ["Si", 0.3001, 0.6866, 0.6791], ["N", 0.9002, 0.4304, 0.964], ["O", 0.5282, 0.975, 0.6178], ["Si", 0.5173, 0.2303, 0.8291], ["N", 0.0107, 0.8339, 0.7094], ["Ga", 0.86, 0.6939, 0.6898], ["O", 0.3124, 0.1564, 0.6173], ["Ga", 0.7841, 0.031, 0.7494], ["Si", 0.5543, 0.5522, 0.6947], ["Si", 0.3201, 0.4865, 0.9486], ["O", 0.1998, 0.8747, 0.6165], ["O", 0.4936, 0.4677, 0.7743], ["O", 0.1692, 0.8392, 0.8422], ["Si", 0.3408, 0.5341, 0.8802], ["O", 0.8436, 0.1875, 0.8626], ["Si", 0.1976, 0.0068, 0.6293], ["Ga", 0.2449, 0.6791, 0.7857], ["N", 0.5198, 0.417, 0.6699], ["Ga", 0.5205, 0.8354, 0.9462], ["O", 0.6811, 0.9153, 0.7223], ["O", 0.9701, 0.994, 0.749], ["O", 0.9518, 0.0228, 0.8686], ["Ga", 0.9611, 0.6023, 0.775], ["N", 0.0276, 0.371, 0.9072], ["O", 0.631, 0.5908, 0.8267], ["O", 0.1779, 0.9998, 0.6622], ["Si", 0.8499, 0.5321, 0.6328], ["O", 0.7065, 0.9303, 0.8389], ["N", 0.9508, 0.4692, 0.6182], ["Si", 0.9735, 0.3359, 0.6317], ["O", 0.7013, 0.5924, 0.7092], ["N", 0.4725, 0.9586, 0.9627], ["N", 0.8981, 0.8681, 0.6645], ["Ga", 0.5132, 0.2475, 0.6809], ["Ga", 0.2573, 0.1012, 0.9152], ["O", 0.4762, 0.1012, 0.6576], ["O", 0.4191, 0.2763, 0.9124], ["O", 0.6141, 0.0932, 0.893], ["Si", 0.7686, 0.9472, 0.8069], ["Si", 0.7174, 0.2145, 0.872], ["O", 0.5612, 0.2934, 0.7982], ["Si", 0.3331, 0.9094, 0.8341], ["O", 0.8502, 0.6528, 0.9645], ["N", 0.8795, 0.5693, 0.6662], ["N", 0.2615, 0.5525, 0.7602], ["Si", 0.8202, 0.5098, 0.948], ["O", 0.4885, 0.5704, 0.8683], ["O", 0.9081, 0.7213, 0.8281], ["N", 0.4398, 0.4816, 0.619], ["O", 0.3539, 0.8218, 0.8094], ["Si", 0.0337, 0.8817, 0.7436], ["Si", 0.4829, 0.9635, 0.6496], ["O", 0.2679, 0.6263, 0.8737], ["N", 0.3156, 0.4762, 0.9143], ["Si", 0.0649, 0.1541, 0.7353], ["Ga", 0.3659, 0.4703, 0.7516], ["O", 0.7728, 0.8103, 0.7967], ["Si", 0.7726, 0.6771, 0.8095], ["N", 0.441, 0.1857, 0.7182]]}, "definitions": "The barrier for holes is the channel's valence edge less the insulator's, and that for electrons is the insulator's conduction edge less the channel's. By our own rule, the glass's valence edge passes over one filled level for every 20 anions, which in oxides usually puts it 0.2 to 0.7 eV under the highest, and with nitrogen can put it further. Its conduction edge passes over up to as many empty levels that are spread over fewer than ten atoms.", "run_times": ["r²SCAN and HSE06 on the channel's crystal (4 atoms): 11 s on 16 vCPUs (Intel Xeon).", "melt, quench and vibrations of the glass with PET-MAD, 6 runs (123 atoms): 2,145 to 3,449 s each on 4 vCPUs (AMD EPYC).", "r²SCAN relaxation of the glass in the DFT code, 6 runs (123 atoms): 153 to 529 s each on 16 vCPUs (AMD EPYC, Intel Xeon).", "levels of the glass in the DFT code, once with HSE06 and twice with dielectric-dependent PBE0, 6 runs (123 atoms): 252 to 461 s each on 16 vCPUs (AMD EPYC, Intel Xeon).", "melt and quench of the insulator on the channel with PET-MAD, 10 runs (306 atoms): 658 to 2,105 s each on 16 vCPUs (AMD EPYC, Intel Xeon).", "r²SCAN relaxation of the stack in the DFT code, 10 runs (396 atoms): 363 to 963 s each on 16 vCPUs (AMD EPYC, Intel Xeon)."]}